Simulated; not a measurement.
{"formula": "NaNiAl3Cl12", "space_group": "P2_1/c", "property": "effective masses", "method": {"name": "r²SCAN+U+rVV10 without spin–orbit coupling or phonons, as the bare bands' conductivity masses, averaged over each edge's carriers at 300 K", "program": "The DFT code and BoltzTraP2 26.3.1"}, "notes": ["A carrier's mass is the harmonic mean over directions.", "The distance to the next band is the least at one k-point, among the states within 0.1 eV of the edge.", "A density-of-states mass is that of one band with both spins which would hold as many carriers.", "The moments are held in their order, which a real crystal may have lost at 300 K. Another order, even of nearly the same energy, can halve or double a heavy mass.", "Values are capped at 50 mₑ. A heavier mass is only rough, and the interpolation's noise can make it far too light.", "These masses can depend strongly on the U, and with the same U two codes differed by a quarter in one of our tests. Real carriers in such a crystal may hop as small polarons, which are left out.", "Coordinates of k are in the reciprocal axes of the conventional cell.", "The remaining notes are on the crystal's structure and ground state.", "In our tests on five chlorides and bromides, the gap in r²SCAN with a U was up to 1.5 eV too narrow.", "r²SCAN+U+rVV10 can choose the wrong magnetic order, or give one to a crystal that really has none."], "caution": "Some of these results are doubtful; see the notes after them.", "structure": {"cell": {"a": 13.293, "b": 11.832, "c": 11.832, "beta": 104.52}, "sites": [["Na", "4e", 0.2078, 0.2039, 0.4779], ["Ni", "4e", 0.2879, 0.7397, 0.7343], ["Al", "4e", 0.1085, 0.5754, 0.1715], ["Al", "4e", 0.2186, 0.0149, 0.1638], ["Al", "4e", 0.4757, 0.241, 0.6154], ["Cl", "4e", 0.0305, 0.1497, 0.3044], ["Cl", "4e", 0.0895, 0.0981, 0.6255], ["Cl", "4e", 0.1187, 0.0885, 0.0129], ["Cl", "4e", 0.143, 0.6153, 0.743], ["Cl", "4e", 0.1804, 0.6726, 0.0564], ["Cl", "4e", 0.2279, 0.6053, 0.3322], ["Cl", "4e", 0.2907, 0.1397, 0.2867], ["Cl", "4e", 0.3412, 0.5899, 0.6257], ["Cl", "4e", 0.373, 0.1129, 0.6451], ["Cl", "4e", 0.387, 0.663, 0.9203], ["Cl", "4e", 0.3943, 0.1503, 0.9811], ["Cl", "4e", 0.4465, 0.663, 0.2304]], "relaxed_in": "r²SCAN+U+rVV10 (U = 2.4 eV on Ni)", "starting_structure": "a calculated one from the Materials Project"}, "values": {"electron_mass_mₑ": "over 50", "electron_masses_by_direction_mₑ": {"at 2° from c": "over 50", "along b": "over 50", "at 2° from the normal to the bc plane": "over 50"}, "electron_density_of_states_mass_mₑ": 18, "effective_density_of_conduction_states_at_300_K_per_cm3": 1.9e+21, "conduction_bottom_at": "zone-boundary point k = (0.5, 0, 0)", "distance_to_the_next_conduction_band_of_its_spin_eV": 0.0, "distance_to_the_conduction_bottom_of_the_other_spin_eV": 2.48, "hole_mass_mₑ": 27, "hole_masses_by_direction_mₑ": {"along b": 17, "at 2° from a": 30, "at 2° from the normal to the ab plane": 50}, "hole_density_of_states_mass_mₑ": 7.3, "effective_density_of_valence_states_at_300_K_per_cm3": 5e+20, "valence_top_at": "near k = (0.02, 0.03, −0.26)", "distance_to_the_next_valence_band_of_its_spin_eV": 0.0, "distance_to_the_valence_top_of_the_other_spin_eV": 0.16}, "ground_state": {"method": "r²SCAN+U+rVV10", "program": "dft", "energy_above_hull_meV_per_atom": 26, "magnetic_order": "ferromagnetic", "kind_of_order_is_decided_in_this_method": false}, "notes_on_the_results": {"notes": ["Electrons, whose edge lies at the zone-boundary point k = (0.5, 0, 0): 270 mₑ at 2° from c, 1100 along b and 2500 at 2° from the normal to the bc plane, with a harmonic mean of 590. Their density-of-states mass, that of one band with both spins which would hold as many carriers as all their valleys do, is 18.2 mₑ. Two bands of one spin meet at the edge, to within 5 meV. The other spin's edge lies about 2.48 eV higher.", "HSE06 puts the conduction bottom at zone-boundary point k = (0.5, 0.5, 0), so the electrons' masses may differ from these.", "HSE06 puts the valence top at Γ, so the holes' masses may differ from these.", "A check of the slopes at some points suggests that the interpolation makes the electrons about 11% too heavy.", "A check of the slopes at some points suggests that the interpolation makes the holes about 9% too heavy.", "The remaining notes are on the crystal's structure and ground state.", "The magnetic order is undecided, since the lowest states are too close to rank with confidence."], "on_the_method": {"known_error": "We have no test on magnets or on bands as narrow as its electrons' and holes', whose masses depend strongly on the functional and the U, and whose real carriers often hop as small polarons."}}, "run_times": {"this_property": ["r²SCAN+U+rVV10 single point with band energies, 10 runs (68 atoms, 24 k-points, spin-polarised): from 62 s (bands at 9 k-points) to 15 min (bands at 104 k-points) on 16 vCPUs, summing to 59 min.", "BoltzTraP2, band interpolation and Boltzmann transport (68 atoms, 56 bands, 74 irreducible k-points): 6 s on 4 vCPUs (AMD EPYC).", "Together these used 16 vCPU-hours."]}}